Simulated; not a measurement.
{"material": "amorphous SiO₂/largely crystalline HfO₂ with an oxide layer of 75% Nb and 25% Th", "family": "dipole layers between amorphous silica and largely crystalline hafnia", "design": {"dopant": "Nb", "codopant": "Th", "share": 25}, "added_cations_1e14_per_cm2": {"Nb": 5.44, "Th": 1.81}, "method": "Learned potentials made this structure. NEP89 quenched the two films, and PET-MAD relaxed them, and then, with every mass set to 25 u, melted the middle of the stack at 5000 K, held it at 3200 K for 4.5 ps, cooled it to 1400 K in 9 ps and then to 100 K, and relaxed it. r²SCAN at 500 eV (PAW, Γ point, dipole correction) then relaxed it for up to 12 steps, towards 0.12 eV/Å. Atoms tagged 0 stayed where the potentials put them, and those tagged 2 moved as one body. The undoped stacks' and crystalline oxides' values were calculated beforehand in the DFT code, with the same PAW files. A threshold shift is the vacuum step of a blank, which is the same stack with a layer of HfO₂, less this stack's.", "check_against_measurements": "This method missed its check: for six elements, differences between mean shifts were 0.32 V off, where 0.25 was allowed and predicting no change gives 0.44. That supports a large change's direction, and not its size. The other quantities are unchecked. No measured shift was compared for Nb. No measured shift was compared for Th.", "limits": "There is no silicon channel, gate metal or fixed charge, and the layer was put at the interface by hand. The potentials have no explicit long-range electrostatics. PET-MAD's energies favour large dipoles more than r²SCAN's do, so it probably exaggerates differences between layers. The slab's free faces can set its gap. The melt's height is fixed by an assumed volume for each oxide, which the added thickness mostly repeats.", "note": "This is one small glass. Its step scatters from glass to glass by 0.6 to 1.2 V, depending on the layer, so only the mean of many is a prediction. A state's shares are as the DFT code divides it among the atoms, and another division would give other shares.", "zero_of_the_shifts": "The blank only adds HfO₂ to HfO₂, which should shift nothing, yet its vacuum step lies 0.26 ± 0.05 V from that of the stack with no layer, for an unknown cause. So the zero of these shifts is unsure by about that much, and those from the blank were mostly more negative than the measured ones. This layer's mean shift is negative from the blank and positive from the stack with no layer, so the calculation doesn't show which way it moves a threshold.", "threshold_shift_of_all_cells_V": {"mean": -0.131, "standard_error": 0.058, "cells": 126, "mean_from_the_stack_with_no_layer": 0.15}, "r2SCAN": {"vacuum_step_hafnia_less_silica_eV": -2.024, "slab_gap_eV": 3.349, "highest_filled_state_shares": {"Si": 0.02, "O": 0.95, "Hf": 0.01, "Nb": 0.0, "Th": 0.02}, "lowest_empty_state_shares": {"Si": 0.0, "O": 0.33, "Hf": 0.07, "Nb": 0.59, "Th": 0.01}, "threshold_shift_V": 0.496, "largest_force_left_eV_per_angstrom": 0.084, "dopants": {"Nb": {"effective_coordination_number": 4.44, "oxygen_bond_angstrom": 1.91, "share_of_its_oxygens_on_Si": 0.2, "share_of_its_oxygens_on_Hf": 0.56}, "Th": {"effective_coordination_number": 6.28, "oxygen_bond_angstrom": 2.325, "share_of_its_oxygens_on_Si": 0.14, "share_of_its_oxygens_on_Hf": 0.71}}, "Si_O_Si_bridges": 44, "oxygens_on_one_Si": 8, "O_O_bonds": 0}, "structure_from_the_learned_potentials": {"cell_angstrom": [10.5, 10.5, 30.0], "elements": "Si O O O O O O O O O Si O Si O O Si Si Si O O O O Si O O O O O Si O O Si O O O Si Si O O O O O O O O Si O Si O O Si Si Si O Si Si Si Si O O Si O O Si O O O Si O O Si O O O Hf Hf Hf O O Hf Hf O O O O Hf O O O Hf O O Hf O O O Hf O O Hf Hf Hf O Hf O O O O Hf O Hf O O O Hf Hf O O O O Hf O Hf O Hf O O O O Hf O O O O O O O Hf O O O O Hf Hf O Nb O O O Nb O Nb Nb Th O O O Th Nb O O O O O O O Nb O O O O", "tags": "101111111000101100001001001001001111110001001000101111111000110011000111211211111111222211121212121221211221222221112122212122121222112111211222111111111111111111111111111", "positions_angstrom": [[6.764, 4.062, 12.128], [1.604, 3.578, 8.716], [9.021, 1.411, 9.971], [10.351, 4.294, 13.486], [7.354, 5.579, 12.097], [8.032, 9.576, 9.767], [7.518, 0.424, 11.937], [5.545, 3.805, 11.07], [5.534, 9.698, 10.712], [5.848, 6.997, 9.079], [1.526, 3.075, 7.183], [8.261, 9.441, 5.452], [8.566, 1.623, 11.535], [1.726, 1.472, 7.118], [9.794, 6.857, 11.868], [0.734, 6.893, 11.127], [8.939, 3.014, 6.098], [4.393, 4.19, 7.125], [9.164, 0.213, 7.575], [5.529, 4.785, 6.067], [4.311, 1.509, 10.144], [5.599, 0.946, 6.281], [9.341, 0.075, 5.957], [1.505, 2.35, 13.634], [7.541, 5.536, 7.636], [2.897, 3.779, 6.52], [4.293, 2.098, 12.64], [0.413, 10.182, 5.696], [8.28, 0.438, 8.896], [1.887, 7.146, 12.23], [4.138, 5.215, 8.358], [7.196, 8.347, 6.084], [1.119, 5.542, 10.328], [7.437, 8.187, 11.872], [0.842, 8.101, 10.048], [0.289, 2.917, 12.762], [2.099, 8.714, 9.234], [6.223, 3.574, 13.585], [1.435, 9.415, 7.936], [3.192, 10.084, 6.047], [8.231, 4.339, 5.395], [9.714, 1.665, 12.674], [5.116, 2.912, 7.821], [6.744, 0.899, 8.61], [8.315, 6.664, 9.855], [7.1, 5.345, 6.077], [7.702, 2.66, 7.122], [7.386, 6.855, 8.58], [2.909, 9.75, 10.206], [7.171, 6.848, 5.396], [1.562, 3.996, 10.261], [4.314, 6.54, 9.306], [4.288, 2.778, 11.155], [7.925, 3.092, 11.594], [4.358, 10.419, 9.862], [8.217, 6.807, 11.473], [7.104, 9.575, 11.102], [1.708, 10.411, 6.679], [7.702, 8.119, 7.614], [9.097, 1.572, 5.306], [3.83, 9.412, 14.24], [3.766, 6.116, 13.664], [4.488, 10.1, 8.276], [6.295, 1.896, 7.419], [3.167, 7.564, 8.776], [0.549, 3.154, 11.171], [5.653, 8.899, 6.102], [4.717, 10.113, 6.667], [10.487, 3.394, 6.609], [3.023, 3.728, 10.89], [3.499, 7.082, 12.346], [4.137, 6.53, 10.954], [4.672, 5.979, 24.693], [9.11, 5.909, 20.67], [3.543, 9.506, 18.266], [6.111, 9.482, 23.167], [9.526, 0.87, 20.845], [9.976, 3.922, 19.253], [8.111, 9.288, 15.234], [10.477, 5.302, 15.202], [8.974, 7.931, 20.877], [0.537, 2.27, 21.128], [1.892, 10.168, 17.377], [6.181, 5.117, 20.737], [2.23, 5.981, 24.642], [0.86, 2.481, 23.162], [9.922, 9.481, 24.693], [4.996, 0.732, 22.876], [1.886, 4.64, 18.728], [4.222, 4.093, 20.708], [8.301, 9.82, 20.379], [10.245, 7.731, 22.879], [3.444, 3.926, 17.066], [4.997, 7.73, 22.88], [7.209, 7.622, 19.778], [10.246, 4.232, 22.877], [6.562, 9.467, 19.334], [2.23, 2.482, 24.635], [3.854, 2.475, 15.492], [8.776, 4.23, 24.27], [6.113, 2.481, 23.172], [8.044, 4.228, 20.454], [9.922, 5.98, 24.693], [2.578, 7.543, 20.626], [10.068, 6.239, 17.118], [4.996, 4.23, 22.879], [2.272, 0.729, 22.68], [5.669, 4.085, 16.506], [0.861, 5.982, 23.167], [2.23, 9.485, 24.64], [3.524, 4.229, 24.268], [7.481, 2.484, 24.649], [7.524, 4.226, 22.686], [10.013, 9.104, 17.03], [1.19, 2.77, 19.256], [0.182, 5.772, 19.034], [7.524, 0.736, 22.686], [8.249, 2.3, 20.652], [7.523, 7.731, 22.685], [4.671, 9.48, 24.691], [3.524, 0.729, 24.265], [2.994, 2.432, 20.292], [6.11, 5.98, 23.169], [3.026, 9.642, 20.233], [3.525, 7.729, 24.269], [7.481, 9.484, 24.64], [5.056, 8.285, 18.413], [2.274, 4.232, 22.681], [0.262, 9.375, 21.051], [8.775, 7.73, 24.269], [9.924, 2.48, 24.69], [10.245, 0.73, 22.875], [1.1, 6.284, 20.939], [7.838, 1.963, 17.619], [4.671, 2.478, 24.694], [4.549, 4.053, 18.789], [5.418, 2.46, 21.137], [4.206, 0.805, 20.822], [7.481, 5.982, 24.642], [9.796, 1.074, 15.862], [9.982, 7.807, 19.168], [2.273, 7.73, 22.685], [0.861, 9.481, 23.165], [8.776, 0.73, 24.27], [4.043, 8.528, 12.875], [0.463, 9.399, 18.54], [7.498, 9.959, 17.663], [1.274, 7.056, 15.103], [9.108, 6.732, 14.7], [5.202, 2.034, 14.299], [3.922, 6.187, 20.444], [8.737, 7.688, 16.192], [2.978, 6.556, 15.348], [1.515, 1.231, 15.476], [2.108, 2.384, 17.464], [4.824, 0.42, 18.891], [8.926, 4.11, 15.88], [5.765, 6.123, 18.507], [7.453, 3.554, 16.843], [1.983, 7.976, 18.707], [5.646, 9.773, 21.116], [0.059, 0.755, 19.036], [4.963, 0.087, 14.372], [3.84, 8.358, 15.535], [6.902, 1.686, 15.289], [2.395, 10.122, 14.328], [8.092, 0.452, 16.166], [7.226, 6.971, 16.874], [2.018, 4.718, 15.715], [7.53, 4.572, 18.482], [3.826, 6.003, 16.991]]}, "structure_after_r2SCAN": {"cell_angstrom": [10.5, 10.5, 30.0], "elements": "Si O O O O O O O O O Si O Si O O Si Si Si O O O O Si O O O O O Si O O Si O O O Si Si O O O O O O O O Si O Si O O Si Si Si O Si Si Si Si O O Si O O Si O O O Si O O Si O O O Hf Hf Hf O O Hf Hf O O O O Hf O O O Hf O O Hf O O O Hf O O Hf Hf Hf O Hf O O O O Hf O Hf O O O Hf Hf O O O O Hf O Hf O Hf O O O O Hf O O O O O O O Hf O O O O Hf Hf O Nb O O O Nb O Nb Nb Th O O O Th Nb O O O O O O O Nb O O O O", "tags": "101111111000101100001001001001001111110001001000101111111000110011000111211211111111222211121212121221211221222221112122212122121222112111211222111111111111111111111111111", "positions_angstrom": [[6.847, 4.022, 12.105], [1.604, 3.578, 8.716], [9.049, 1.396, 9.948], [10.598, 4.094, 13.435], [7.364, 5.568, 12.11], [8.032, 9.576, 9.765], [7.476, 0.465, 11.899], [5.606, 3.752, 11.077], [5.523, 9.68, 10.711], [5.848, 6.997, 9.079], [1.526, 3.075, 7.183], [8.261, 9.441, 5.452], [8.591, 1.617, 11.5], [1.726, 1.472, 7.118], [9.807, 6.844, 11.868], [0.76, 6.838, 11.149], [8.939, 3.014, 6.098], [4.393, 4.19, 7.125], [9.164, 0.213, 7.575], [5.529, 4.785, 6.067], [4.323, 1.495, 10.11], [5.599, 0.946, 6.281], [9.341, 0.075, 5.957], [1.614, 2.022, 13.526], [7.541, 5.536, 7.636], [2.897, 3.779, 6.52], [4.423, 1.981, 12.606], [0.413, 10.182, 5.696], [8.28, 0.438, 8.896], [1.935, 7.103, 12.236], [4.138, 5.215, 8.358], [7.196, 8.347, 6.084], [1.101, 5.436, 10.427], [7.454, 8.192, 11.862], [0.877, 8.014, 10.036], [0.418, 2.691, 12.706], [2.1, 8.697, 9.227], [6.385, 3.411, 13.548], [1.435, 9.415, 7.936], [3.192, 10.084, 6.047], [8.231, 4.339, 5.395], [9.723, 1.561, 12.644], [5.116, 2.912, 7.821], [6.744, 0.899, 8.61], [8.311, 6.656, 9.858], [7.1, 5.345, 6.077], [7.702, 2.66, 7.122], [7.386, 6.855, 8.58], [2.9, 9.735, 10.208], [7.171, 6.848, 5.396], [1.602, 3.914, 10.279], [4.318, 6.536, 9.273], [4.344, 2.732, 11.15], [8.043, 3.124, 11.526], [4.35, 10.4, 9.859], [8.228, 6.802, 11.476], [7.095, 9.576, 11.092], [1.708, 10.411, 6.679], [7.702, 8.119, 7.614], [9.097, 1.572, 5.306], [4.101, 9.17, 14.195], [3.836, 5.89, 13.556], [4.488, 10.1, 8.276], [6.295, 1.896, 7.419], [3.19, 7.578, 8.75], [0.652, 2.937, 11.116], [5.653, 8.899, 6.102], [4.717, 10.113, 6.667], [10.487, 3.394, 6.609], [3.075, 3.684, 10.911], [3.543, 6.927, 12.304], [4.118, 6.407, 10.891], [4.924, 5.624, 24.559], [9.348, 5.548, 20.56], [3.789, 9.128, 18.098], [6.362, 9.127, 23.033], [9.797, 0.511, 20.714], [10.21, 3.55, 19.153], [8.354, 8.918, 15.033], [10.733, 4.994, 15.194], [9.203, 7.568, 20.732], [0.786, 1.927, 21.01], [2.097, 9.812, 17.255], [6.438, 4.766, 20.609], [2.482, 5.626, 24.508], [1.112, 2.126, 23.028], [10.174, 9.126, 24.559], [5.248, 0.377, 22.742], [2.116, 4.31, 18.655], [4.467, 3.727, 20.593], [8.587, 9.475, 20.146], [10.496, 7.376, 22.745], [3.734, 3.585, 16.936], [5.249, 7.375, 22.746], [7.486, 7.267, 19.621], [10.498, 3.877, 22.743], [6.81, 9.11, 19.174], [2.482, 2.126, 24.501], [4.057, 2.14, 15.377], [9.028, 3.874, 24.136], [6.365, 2.126, 23.038], [8.296, 3.844, 20.319], [10.174, 5.625, 24.559], [2.843, 7.19, 20.49], [10.253, 5.894, 17.066], [5.248, 3.874, 22.745], [2.524, 0.373, 22.546], [5.917, 3.648, 16.388], [1.113, 5.626, 23.033], [2.482, 9.129, 24.506], [3.776, 3.873, 24.134], [7.733, 2.128, 24.515], [7.776, 3.871, 22.552], [10.156, 8.766, 16.976], [1.448, 2.434, 19.151], [0.41, 5.407, 18.945], [7.776, 0.381, 22.552], [8.505, 1.933, 20.571], [7.775, 7.375, 22.551], [4.923, 9.125, 24.557], [3.776, 0.374, 24.131], [3.25, 2.069, 20.182], [6.362, 5.624, 23.035], [3.288, 9.294, 20.099], [3.777, 7.374, 24.135], [7.732, 9.129, 24.506], [5.261, 7.888, 18.392], [2.526, 3.877, 22.547], [0.513, 9.058, 20.94], [9.027, 7.375, 24.135], [10.176, 2.124, 24.556], [10.496, 0.375, 22.741], [1.354, 5.948, 20.83], [8.132, 1.517, 17.495], [4.923, 2.123, 24.56], [4.78, 3.713, 18.676], [5.679, 2.102, 21.012], [4.473, 0.438, 20.666], [7.733, 5.627, 24.508], [9.992, 0.663, 15.688], [10.292, 7.442, 19.096], [2.525, 7.375, 22.551], [1.113, 9.126, 23.031], [9.028, 0.375, 24.136], [4.236, 8.298, 12.826], [0.698, 9.059, 18.425], [7.6, 9.514, 17.409], [1.509, 6.809, 15.168], [9.366, 6.385, 14.637], [5.429, 1.804, 14.189], [4.157, 5.808, 20.37], [8.917, 7.364, 16.085], [3.21, 6.287, 15.306], [1.702, 0.942, 15.395], [2.363, 2.066, 17.357], [5.074, 0.043, 18.736], [9.248, 3.7, 15.844], [6.045, 5.744, 18.398], [7.716, 3.098, 16.698], [2.245, 7.639, 18.571], [5.937, 9.428, 20.981], [0.332, 0.432, 18.912], [5.251, -0.163, 14.244], [4.116, 8.108, 15.495], [7.181, 1.436, 15.152], [2.673, 9.879, 14.293], [8.286, 0.072, 15.972], [7.423, 6.573, 16.716], [2.272, 4.43, 15.641], [7.751, 4.121, 18.36], [4.145, 5.649, 16.871]]}, "run_times": ["melt and quench of 2 cells with the learned potential PET-MAD, 64 runs (171 atoms): 2,318 to 5,538 s each on 4 vCPUs (AMD EPYC, Intel Xeon).", "r²SCAN relaxation, 128 runs (171 atoms): 137 to 704 s each on 16 vCPUs (AMD EPYC, Intel Xeon).", "HSE06 single point, 4 runs (171 atoms): 494 to 1,164 s each on 16 vCPUs (AMD EPYC, Intel Xeon)."]}